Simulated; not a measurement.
{"title": "Ru dissolved in CuAl₂", "series": ["Guests in CuAl₂, on the Al site", "Guests in CuAl₂, on the Cu site", "Ru in intermetallic compounds, on a host atom's site"], "method": "Plane-wave PAW DFT in our DFT code, in a neutral periodic cell of the ideal crystal, of fixed size, at 0 K, with no zero-point energy or spin–orbit coupling. The learned potential PET-MAD-S 1.6 proposed starting structures, and gives none of the values. r²SCAN relaxed them with quicker settings: a 2×2×2 k-mesh, a smearing of 0.2 eV, coarser grids, larger cores for a host's late metals, and plane waves that fade out around 390 eV. r²SCAN's energies are single points at those structures, on a 6×6×5 mesh (interpolated from a coarser one) with that cutoff at 450 eV and a search for lower electronic and magnetic states, and are extrapolated from a smearing of 0.1 eV to none. PBEsol, RPBE and optB86b-vdW gave single points on the coarse mesh, with spin only where r²SCAN has moments and with those structures stretched to each one's own lattice, and take r²SCAN's correction for the mesh.", "definitions": "A solution energy is that of putting one guest atom in the crystal, and is positive where that costs energy. The guest comes from hexagonal close-packed Ru. A removed host atom goes to a reservoir at either of two limits. Each is where the host meets that pure element (face-centred cubic Cu; face-centred cubic Al) or, if that comes first, where the other element's vacancies cost nothing. Each method has its own limits, which are named as in r²SCAN. These are outer bounds, which ignore antisites, the host's other compounds and any that the guest would form. A relaxation volume is by how much the defect would swell the crystal at a fixed shape (which the bulk modulus also assumes), from the cell's pressure. The strain energy is roughly what that swelling would take off the solution energy, and hasn't been taken off. A route's highest saddle includes the making of any vacancy, and so is its activation energy in equilibrium, along its easiest direction. Routes and sites that aren't listed aren't compared, and may be lower.", "known_errors": "These solution energies haven't been checked against measurements. In compounds, activation energies were on average 51% off the measured ones, and 9 of 10 were too high. That misses our mark for the values. In tests, a final mesh 1.6 times as dense moved 9 solution energies by 0.03 eV on average (0.9% of their size, and 0.06 eV at most). Cells of twice the size moved 15 solution energies by 0.05 eV on average (1.4% of their size, and 0.19 eV at most). VASP in our DFT code's place moved 9 solution energies by 0.01 eV on average (0.3% of their size, and 0.03 eV at most).", "doubts": ["Some of these results are doubtful; see the notes after them."], "host": {"name": "CuAl₂", "structure": "the θ phase", "space_group": "I4/mcm (140)", "r²SCAN lattice constants, Å": [6.001, 6.001, 4.801], "r²SCAN bulk modulus, GPa": 114, "supercell": "96 sites, at least 12 Å from their images", "formation energy, eV per atom": {"r²SCAN": -0.16, "PBEsol": -0.17, "RPBE": -0.15, "optB86b-vdW": -0.16}, "r²SCAN mean Bader charges, e": {"Cu": -2.1, "Al": 1.06}, "r²SCAN chemical potentials, in eV from the pure elements'": {"Cu-rich": {"Cu": 0.0, "Al": -0.24}, "Al-rich": {"Cu": -0.48, "Al": 0.0}}}, "sites": {"on the Cu site": {"solution energy, eV": {"against pure Cu": {"r²SCAN": -0.89, "PBEsol": -0.74, "RPBE": -0.85, "optB86b-vdW": -0.79}, "Cu-rich": {"r²SCAN": -0.89, "PBEsol": -0.74, "RPBE": -0.85, "optB86b-vdW": -0.79}, "Al-rich": {"r²SCAN": -1.38, "PBEsol": -1.27, "RPBE": -1.3, "optB86b-vdW": -1.27}}, "agreement": "r²SCAN, PBEsol, RPBE and optB86b-vdW put its value against pure Cu from -0.89 to -0.74 eV, a spread of 17% of r²SCAN's value.", "in r²SCAN": {"guest's nearest atoms' distances, Å": {"Cu": [2.51, 2.51], "Al": [2.53, 2.53, 2.53, 2.53, 2.53, 2.53, 2.53, 2.53]}, "guest's Bader charge, e": -4.17, "guest's Bader volume, Å³": 31.3, "guest's moment, μB": 0.0, "relaxation volume, Å³": 3.9, "those distances in the perfect crystal, Å": {"Cu": [2.4, 2.4], "Al": [2.56, 2.56, 2.56, 2.56, 2.56, 2.56, 2.56, 2.56]}, "guest's distance from the site, Å": 0.0, "largest move of a host atom, Å": 0.11, "strain energy of the fixed cell, eV": 0.0, "atoms around the guest (x y z from it, Å)": "Cu 0.00 0.00 2.51; Cu 0.00 0.00 -2.51; Al 0.93 -2.03 1.20; Al -2.03 0.93 -1.20; Al 2.03 -0.93 -1.20; Al -0.93 2.03 1.20; Al -0.95 -2.02 -1.19; Al -2.03 -0.94 1.19; Al 0.95 2.03 -1.19; Al 2.03 0.95 1.19"}}, "on the Al site": {"solution energy, eV": {"against pure Al": {"r²SCAN": -0.03, "PBEsol": 0.25, "RPBE": 0.21, "optB86b-vdW": 0.27}, "Cu-rich": {"r²SCAN": -0.27, "PBEsol": -0.01, "RPBE": -0.02, "optB86b-vdW": 0.03}, "Al-rich": {"r²SCAN": -0.03, "PBEsol": 0.25, "RPBE": 0.21, "optB86b-vdW": 0.27}}, "agreement": "r²SCAN, PBEsol, RPBE and optB86b-vdW put its value against pure Al from -0.03 to 0.27 eV, and differ on its sign.", "in r²SCAN": {"guest's nearest atoms' distances, Å": {"Al": [2.45, 2.77, 2.78, 2.87, 2.87, 2.87, 2.87, 3.01, 3.01], "Cu": [2.73, 2.73, 2.73, 2.73]}, "guest's Bader charge, e": -1.56, "guest's Bader volume, Å³": 22.8, "guest's moment, μB": 0.0, "relaxation volume, Å³": -5.2, "those distances in the perfect crystal, Å": {"Cu": [2.56, 2.56, 2.56, 2.56], "Al": [2.7, 2.85, 2.85, 3.07, 3.07, 3.07, 3.07, 3.19, 3.19, 3.19, 3.19]}, "guest's distance from the site, Å": 0.3, "largest move of a host atom, Å": 0.25, "strain energy of the fixed cell, eV": 0.01, "atoms around the guest (x y z from it, Å)": "Al -1.73 1.73 0.00; Cu 2.33 0.79 -1.19; Cu -0.79 -2.33 -1.19; Cu -0.79 -2.33 1.19; Cu 2.33 0.79 1.19; Al 1.19 -1.19 -2.20; Al 1.19 -1.19 2.21; Al -1.65 -0.23 -2.33; Al 0.23 1.65 -2.33; Al -1.65 -0.23 2.34; Al 0.23 1.65 2.34; Al -2.74 -1.26 0.00; Al 1.26 2.74 0.00; Al 1.29 -3.19 0.00; Al 3.19 -1.28 0.00"}}}, "compared": {"Cu-rich": {"lowest of these sites": {"r²SCAN": "Cu site", "PBEsol": "Cu site", "RPBE": "Cu site", "optB86b-vdW": "Cu site"}, "each route's highest saddle over the guest on its lowest site, eV": {"by Al vacancies": {"r²SCAN": 2.77, "PBEsol": 2.89, "RPBE": 2.58, "optB86b-vdW": 2.71}}}, "Al-rich": {"lowest of these sites": {"r²SCAN": "Cu site", "PBEsol": "Cu site", "RPBE": "Cu site", "optB86b-vdW": "Cu site"}, "each route's highest saddle over the guest on its lowest site, eV": {"by Al vacancies": {"r²SCAN": 3.74, "PBEsol": 3.94, "RPBE": 3.49, "optB86b-vdW": 3.67}}}}, "notes_on_the_results": {"doubts": ["The route by Al vacancies has doubts, which its own record lists."]}, "run_times": ["r²SCAN relaxation of the perfect supercell, in our DFT code (96 atoms): 31 s on 16 vCPUs (AMD EPYC).", "r²SCAN single points at the full cutoff, on the fine mesh with a search for lower electronic states, and on the coarse mesh, in our DFT code, 3 runs (96 atoms): 420 to 611 s each on 16 vCPUs (AMD EPYC).", "single points in PBEsol, RPBE, optB86b-vdW, in our DFT code, 3 runs (96 atoms): 53 to 60 s each on 8 vCPUs (AMD EPYC).", "relaxations of a reference crystal or molecule in each functional, in our DFT code, 8 runs (1 to 6 atoms): 5 to 119 s each on 8 vCPUs (AMD EPYC).", "a search for single sites' forms with the learned potential PET-MAD-S 1.6, which only proposes structures, 2 runs (96 atoms): 51 to 58 s each on 4 vCPUs (Intel Xeon).", "r²SCAN relaxations of one site, in our DFT code, 2 runs (96 atoms): 57 to 76 s each on 8 vCPUs (AMD EPYC)."]}